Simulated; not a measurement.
{"film": "amorphous Ga–Zn oxide (Ga:Zn = 1:1)", "defect": "one added H", "method": "Plane-wave PAW DFT in VASP 6.6.1, with the potentials In_d, Ga_d_GW, Zn, O and H, at 450 eV, in a periodic amorphous cell of about 72 metal atoms, made self-consistent at the one k-point (¼, ¼, ¼). Each run begins with a rough one in PBEsol, which in a charged cell gives a BRMIX warning, as it starts from neutral atoms. Every run is a single point at a structure that r²SCAN relaxed in our DFT code, in a cell that a learned potential had quenched. A defect's structure is a minimum from a search about one site. It needn't be the lowest there, nor its charge the stable one. The cell has one defect for about 100 O, and a uniform background cancels any charge. Its O are matched to the perfect film's by the least movement, which also names any vacant site, and a distance from the defect is from the nearest of that site and its H. The O K edge is the absorption of X-rays by one O's 1s electron, in the dipole approximation, as the mean of three polarisations. The cell is made self-consistent, without spin, with a whole 1s electron or half of one taken from that O and from the cell, in the meta-GGA r²SCAN or LAK. With that density held, the empty levels are found at four special k-points. A line's energy is its level, plus the cost in total energy of the whole hole in the same functional, plus one constant for each method, which puts crystalline ZnO's highest peak at 537.6 eV, the median of seven published spectra, which span 1.1 eV. Lines are Gaussians, 1 eV wide at half height, and there are no vibrations or excitations of a second electron. Everything is for 528 to 548 eV. The edge is where the cross-section first reaches 0.25 Mb, the mean energy is weighted by it, and a peak is a maximum that stands out by 3% of the highest. An initial-state shift is the depth of r²SCAN's 1s level with no hole, less the mean in the perfect cell. For that, the levels of the half of the atoms that lie furthest from the defect are aligned with the perfect cell's. The O is the hydroxyl's, or at a vacancy the one within 4 Å whose level the vacancy changes most, up or down. It's compared with the O at the same site of the perfect film. A film's spectrum would be the mean over all its O. The initial-state shifts aren't corrected for the charged defect's periodic images or background. In, Ga and Zn count as bonded to O within 2.65, 2.35 and 2.5 Å, and to H within 2.45, 2.2 and 2.25, and H to O within 1.3.", "film's_making": "The film is modelled by 8 cubic, periodic and stoichiometric cells of 162 atoms, with no surface and no hydrogen of their own. A learned potential cooled each from a melt, at 10 K/ps from 1,900 to 700 K, at no pressure. r²SCAN relaxed the cells to zero pressure, though a cube keeps a shear stress of about 1 GPa, and aged them: it put a vacancy (neutral, and +2) or a proton at each O, or a hydride beside each metal atom, relaxed, undid that and relaxed again, and kept any form that was over 0.04 eV lower with no O–O or metal–metal bond. A wider search can still find lower ones. A sputtered or ALD film isn't made so, and its structure may differ.", "known_errors": "At three sites in r²SCAN with a whole hole, a 3×3×3 mesh in place of the four k-points changed the cross-section by 1% on average, and moved the edge and peaks by at most 0.1 eV, though a faint peak can come or go. No larger cell was tried, and no second code has repeated a spectrum.", "lab_check": "Six measured peaks of crystalline β-Ga₂O₃, In₂O₃ and Mg(OH)₂ were compared with our nearest ones. On the scale that we had fixed beforehand, from the highest peaks of ZnO and MgO, r²SCAN's with a whole hole were 1.0 eV off on average, or 30% of the peaks' spacing, which misses our bar of 15%. That matched different peaks of MgO, so after seeing the spectra we set the scale here on ZnO alone. On it the miss is 0.5 eV (15%) with a whole hole in either functional, which is no fresh test. Half a hole does as well on the oxides, but gives no separate first peak in the hydroxide. The heights weren't checked, and we found no measured spectrum of a film like these or of a defect.", "series": "O K edges: added H atoms in amorphous Ga–Zn oxide (Ga:Zn = 1:1)", "cell": {"name": "cell 1, site 110", "atoms_with_no_defect": "Ga36 Zn36 O90", "side_Å": 12.61, "film's_density_g/cm³": 5.17}, "charge": "+1", "hydrogen_is": "a hydroxyl", "atoms_within_4_Å_of_the_defect_or_described_below,_by_their_numbers_in_this_cell,_xyz_in_Å": "H 162: 0.00 0.00 0.00; O 73: 0.11 -0.43 -0.93; O 74: -0.44 0.46 1.38; Ga 10: -0.92 -2.00 -0.88; Ga 12: 1.75 -0.26 -1.77; Ga 17: -2.23 0.04 1.21; Zn 63: -0.35 2.39 0.91; Zn 43: 0.59 -0.77 2.57; O 121: -2.32 -1.52 0.19; O 114: -0.45 2.62 -1.04; O 97: 1.75 -2.06 1.58; O 85: -3.01 1.24 0.04; O 75: 3.01 0.93 -1.21; O 110: 2.49 -1.93 -1.51; Ga 19: -2.29 2.40 -1.24; O 137: 0.07 -3.49 -0.59; Zn 57: 3.21 -1.77 0.29; O 104: -1.88 -2.37 -2.37; O 92: 1.63 0.38 -3.46", "O": "atom 73", "is": "a hydroxyl's O", "neighbours_(and_how_many_O_each_metal_has)": "Ga at 1.85 Å (4 O), Ga at 1.88 Å (4 O); H at 1.028 Å", "from_the_defect_Å": 1.03, "in_the_perfect_film": "Ga at 1.78 Å (4 O), Ga at 1.78 Å (4 O)", "moved_from_there_Å": 0.18, "initial-state_shift_in_r²SCAN_eV": 1.33, "of_which_the_change_from_the_perfect_film_eV": 1.88, "absorption_in_the_perfect_film": {"cross-section_in_Mb_at_every_0.5_eV_from_528_eV": {"r²SCAN, whole hole": "0.00 0.00 0.00 0.00 0.00 0.02 0.09 0.20 0.34 0.50 0.76 1.00 1.00 0.90 0.83 0.82 0.83 0.82 0.74 0.66 0.61 0.56 0.53 0.52 0.49 0.47 0.45 0.44 0.42 0.39 0.40 0.40 0.38 0.35 0.31 0.28 0.29 0.31 0.34 0.36 0.37", "r²SCAN, half a hole": "0.00 0.00 0.00 0.00 0.01 0.03 0.08 0.16 0.28 0.43 0.64 0.79 0.90 0.94 0.93 0.90 0.97 1.04 0.97 0.86 0.80 0.75 0.74 0.72 0.64 0.58 0.58 0.56 0.51 0.51 0.52 0.49 0.44 0.38 0.34 0.34 0.34 0.36 0.39 0.40 0.42", "LAK, whole hole": "0.00 0.00 0.00 0.00 0.00 0.02 0.09 0.20 0.33 0.51 0.79 1.00 0.98 0.88 0.82 0.82 0.82 0.80 0.73 0.65 0.59 0.53 0.52 0.52 0.48 0.47 0.45 0.41 0.38 0.36 0.38 0.38 0.38 0.36 0.31 0.28 0.29 0.31 0.33 0.35 0.36"}, "peaks_in_eV_(and_Mb)": {"r²SCAN, whole hole": "533.7 (1.02)", "r²SCAN, half a hole": "534.6 (0.94), 536.5 (1.04)", "LAK, whole hole": "533.6 (1.01)"}, "edge_eV": {"r²SCAN, whole hole": 531.68, "r²SCAN, half a hole": 531.89, "LAK, whole hole": 531.7}, "mean_energy_eV": {"r²SCAN, whole hole": 538.32, "r²SCAN, half a hole": 538.69, "LAK, whole hole": 538.28}}, "absorption_with_the_defect": {"cross-section_in_Mb_at_every_0.5_eV_from_528_eV": {"r²SCAN, whole hole": "0.00 0.00 0.00 0.00 0.00 0.00 0.00 0.00 0.00 0.00 0.02 0.07 0.17 0.37 0.71 1.05 1.02 0.80 0.72 0.75 0.80 0.91 1.14 1.44 1.59 1.44 1.16 0.86 0.66 0.49 0.38 0.35 0.37 0.39 0.38 0.34 0.29 0.26 0.24 0.22 0.23", "r²SCAN, half a hole": "0.00 0.00 0.00 0.00 0.00 0.00 0.00 0.00 0.00 0.01 0.03 0.08 0.16 0.29 0.49 0.69 0.79 0.80 0.80 0.77 0.81 0.89 0.87 0.83 0.89 1.11 1.56 1.85 1.59 1.06 0.71 0.62 0.64 0.65 0.56 0.45 0.38 0.33 0.28 0.27 0.29", "LAK, whole hole": "0.00 0.00 0.00 0.00 0.00 0.00 0.00 0.00 0.00 0.00 0.02 0.06 0.16 0.35 0.68 1.02 1.02 0.82 0.72 0.75 0.79 0.89 1.11 1.41 1.56 1.42 1.12 0.82 0.64 0.49 0.39 0.35 0.36 0.38 0.38 0.34 0.29 0.26 0.24 0.22 0.22"}, "peaks_in_eV_(and_Mb)": {"r²SCAN, whole hole": "535.7 (1.09), 540.0 (1.59)", "r²SCAN, half a hole": "538.6 (0.90), 541.5 (1.85)", "LAK, whole hole": "535.7 (1.07), 540.0 (1.56)"}, "edge_eV": {"r²SCAN, whole hole": 534.23, "r²SCAN, half a hole": 534.37, "LAK, whole hole": 534.27}, "mean_energy_eV": {"r²SCAN, whole hole": 539.75, "r²SCAN, half a hole": 540.56, "LAK, whole hole": 539.76}}, "change_from_the_perfect_film_eV": {"edge": {"r²SCAN, whole hole": 2.56, "r²SCAN, half a hole": 2.48, "LAK, whole hole": 2.57}, "mean energy": {"r²SCAN, whole hole": 1.43, "r²SCAN, half a hole": 1.87, "LAK, whole hole": 1.48}}, "run_times": ["r²SCAN ground state, with core levels and field gradients, in VASP, 2 runs (162 to 163 atoms): 387 to 800 s each on 16 vCPUs (AMD EPYC, Intel Xeon).", "r²SCAN single point with a core hole, and its absorption at that density, in VASP, 2 runs (162 to 163 atoms): 1,313 to 1,822 s each on 16 vCPUs (AMD EPYC, Intel Xeon).", "r²SCAN single point with half a core hole, and its absorption at that density, in VASP, 2 runs (162 to 163 atoms): 1,330 to 1,691 s each on 16 vCPUs (AMD EPYC, Intel Xeon).", "LAK single point with a core hole, and its absorption at that density, in VASP, 2 runs (162 to 163 atoms): 1,627 to 1,767 s each on 16 vCPUs (Intel Xeon).", "LAK ground state, with core levels and field gradients, in VASP, 2 runs (162 to 163 atoms): 633 to 719 s each on 16 vCPUs (AMD EPYC)."]}